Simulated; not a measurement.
{"formula": "LiCeZr2N4", "space_group": "Cmcm", "property": "magnetic ground state among collinear orders", "method": {"name": "r²SCAN", "program": "dft", "known_error": "On compounds of Ce, Yb and the actinides in our tests, it told rightly whether a magnet has a net moment or is an antiferromagnet in 29 of 41, and gave moments to 30 of 43 that have no magnetic order. Its competing phases and elements may have used any of our builds. Put on one zero, their energies agreed within 0.13 meV per atom in nine of ten, but about one magnetic run in fifty ended in another state."}, "notes": ["The moments are spins alone, and a site's is that within a sphere whose radius is about 0.4 of its atom's shortest bond.", "r²SCAN leaves the 4f electron of trivalent Ce at the Fermi level, which can make an insulator a metal. A partly filled 4f shell has several states in r²SCAN, and a calculation can end in one that is up to 0.1 eV per atom above the lowest.", "r²SCAN can give a metal moments that are too large, or that the real one lacks, and can choose the wrong order.", "The moment on Ce is the spin alone, without the orbital moment, which opposes the spin and is usually larger."], "caution": "Some of these results are doubtful; see the notes after them.", "values": {"magnetic_order": "antiferromagnetic", "kind_of_order_is_decided_in_this_method": true, "net_moment_μB_per_formula_unit": 0.0, "site_moments_μB": {"Ce": [0.66, -0.66]}, "list_of_orders": [{"order": "the ground state's order (spins opposed in all of the Ce–Ce pairs at 3.28 Å and all at 5.97 Å)", "energy_meV_per_magnetic_atom": -14.7}, {"order": "spins opposed in all of the Ce–Ce pairs at 3.28 Å and none at 5.97 Å", "energy_meV_per_magnetic_atom": -14.5}, {"order": "spins opposed in all of the Ce–Ce pairs at 3.28 Å and half at 5.97 Å", "energy_meV_per_magnetic_atom": -13.4}, {"order": "spins opposed in none of the Ce–Ce pairs at 3.28 Å and all at 5.97 Å", "energy_meV_per_magnetic_atom": -12.9}, {"order": "parallel spins", "energy_meV_per_magnetic_atom": 0}]}, "structure": {"cell": {"a": 3.292, "b": 10.786, "c": 11.015}, "sites": [["Li", "4c", 0, 0.1596, 0.25], ["Ce", "4c", 0, 0.8934, 0.25], ["Zr", "8f", 0, 0.3669, 0.5561], ["N", "4a", 0, 0, 0], ["N", "4c", 0, 0.5577, 0.25], ["N", "8f", 0, 0.2654, 0.1123]], "relaxed_in": "r²SCAN", "starting_structure": "a calculated one from the Alexandria database"}, "ground_state": {"method": "r²SCAN", "program": "dft", "energy_above_hull_meV_per_atom": 0}, "notes_on_the_results": {"notes": ["By their coarse meshes of k-points, the list's energies can be several meV off.", "Spins are opposed in all of the Ce–Ce pairs at 3.29 Å. The spins form alternating (112) layers, 2.7 Å apart. The pairs that N bridges at over 140° are Ce–N–Ce at 5.97 Å (180°), all opposed.", "This is the lowest state found from 12 collinear starts. The list's distances and energies, per Ce, are from rougher runs with fewer k-points, on the structure relaxed from parallel spins. With the two compared states relaxed and with the full k-points, this state lies 17.7 meV per Ce below parallel spins. The list leaves out further states, from −11.6 up."]}}